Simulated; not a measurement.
{"formula": "Sr2GaSi3", "space_group": "Fmmm", "property": "relaxed structure and formation energy", "method": {"name": "r²SCAN", "program": "dft", "known_error": "On alloys and other crystals with few anions or none in our tests, it missed measured formation enthalpies by 0.05 eV per atom and volumes by 1.5% on average. Its competing phases and elements may have used any of our builds. Put on one zero, their energies agreed within 0.13 meV per atom in nine of ten, but about one magnetic run in fifty ended in another state."}, "notes": ["A learned potential took the relaxation's first steps, and DFT finished it. No distortion of lower symmetry was looked for, except any that an order of spins or orbitals brings, so the crystal may be unstable against one.", "The hull is built from a list of measured and predicted phases of these elements, in the same method. Most of those were relaxed by a learned potential and then loosely by DFT, which in a few left the potential's cell as it was.", "The states at the Fermi level are averaged over about 0.1 eV.", "A label such as Sr1 counts that element's sites, in the structure's order.", "The formation energy is relative to fcc Sr (ferromagnetic in r²SCAN, unlike the real metal; the moments lower that metal by about 8 meV per Sr atom), α-Ga and diamond Si."], "values": {"formation_energy_eV_per_atom": -0.458, "energy_above_hull_meV_per_atom": 30, "cohesive_energy_eV_per_atom": 3.86, "band_gap_eV": 0.0, "states_at_fermi_level_per_eV_per_atom": 0.44, "unenhanced_sommerfeld_coefficient_mJ_per_K2_per_mol_of_atoms": 1.03, "density_g_per_cm3": 3.94, "volume_Å3_per_atom": 23.13, "magnetic_order": "none", "dimensions_of_bonding": 3, "is_polar": false, "nearest_neighbours_Å": {"Si–Si": 2.35, "Ga–Si": 2.4, "Sr–Si": 3.32, "Sr–Ga": 3.35}, "neighbours": {"Sr1": "4 Ga at 3.35 Å, 8 Si at 3.36 Å and 6 Sr at 4.12 Å", "Sr2": "10 Si (6 at 3.32 and 4 at 3.37 Å), 2 Ga at 3.36 Å and 6 Sr at 4.12 Å", "Ga": "3 Si (2 at 2.40 and 1 at 2.41 Å) and 6 Sr (4 at 3.35 and 2 at 3.36 Å)", "Si1": "2 Si at 2.36 Å, 1 Ga at 2.41 Å and 6 Sr (2 at 3.32 and 4 at 3.36 Å)", "Si2": "2 Si at 2.35 and 2.36 Å, 1 Ga at 2.40 Å and 6 Sr (2 at 3.32, 2 at 3.36 and 2 at 3.37 Å)"}, "lowest_mixture_of_other_formulas": [{"formula": "SrSi2", "space_group": "P4_132", "share_of_atoms": 0.5, "formation_energy_eV_per_atom": -0.424, "structure_is_from": "the Materials Project"}, {"formula": "SrGaSi", "space_group": "P-6m2", "share_of_atoms": 0.5, "formation_energy_eV_per_atom": -0.552, "structure_is_from": "the Materials Project"}], "energy_above_that_mixture_meV_per_atom": 30}, "structure": {"cell": {"a": 8.243, "b": 9.431, "c": 14.284}, "sites": [["Sr", "8f", 0.25, 0.25, 0.25], ["Sr", "8h", 0, 0.2476, 0], ["Ga", "8i", 0, 0, 0.3335], ["Si", "8i", 0, 0, 0.1649], ["Si", "16n", 0.2474, 0, 0.0824]], "relaxed_in": "r²SCAN", "before_relaxation": {"source": "a calculated one from the Alexandria database", "space_group": "Fmmm", "cell": {"a": 8.367, "b": 9.38, "c": 14.34}, "sites": [["Sr", "8f", 0.25, 0.25, 0.25], ["Sr", "8h", 0, 0.247, 0], ["Ga", "8i", 0, 0, 0.3339], ["Si", "8i", 0, 0, 0.164], ["Si", "16n", 0.2469, 0, 0.0826]]}}, "notes_on_the_results": {"notes": ["Another structure of this formula, one from Alexandria in space group Pmm2, lies 4 meV per atom below the crystal, which counts as a tie, and has nearly the same volume.", "No moments survive from a start with parallel spins."]}, "run_times": {"relaxation_and_ground_state": ["The learned potential PET-MAD, first guess at the structure, which DFT may not use (12 atoms): 11 s on 4 vCPUs (AMD EPYC).", "r²SCAN single point, 3 runs (12 atoms): from 16 s (128 k-points, spin-polarised, light settings) to 20 s (128 k-points, light settings) on 4 vCPUs, summing to 55 s.", "r²SCAN single point (12 atoms, 360 k-points): 8 s on 16 vCPUs (AMD EPYC).", "r²SCAN relaxation, 2 runs (12 atoms): 9 s (144 k-points, 5 steps) and 9 s (360 k-points, 4 steps) on 16 vCPUs (AMD EPYC).", "r²SCAN single point with band energies (12 atoms, 189 k-points, bands at 136 k-points): 16 s on 16 vCPUs (Intel Xeon).", "Together these used 16 vCPU-minutes."]}}